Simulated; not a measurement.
{"formula": "Ti3VIn2C2", "space_group": "P3m1", "property": "altermagnetism and spin splitting", "method": {"name": "r²SCAN", "program": "dft", "known_error": "Its classing of a given order agreed with a second analysis for all 137 antiferromagnets in our tests, so it is as sure as the calculated order and structure."}, "notes": ["In the calculated order, spins are parallel out to 3.11 Å, and opposed in all of the V–V pairs at 5.38 Å and in 2/3 at 6.21 Å. The real crystal's pattern can be another.", "The remaining notes are on the crystal's structure and ground state.", "r²SCAN can give a metal moments that are too large, or that the real one lacks, and can choose the wrong order."], "structure": {"cell": {"a": 3.107, "c": 13.953}, "sites": [["Ti", "1a", 0, 0, 0], ["Ti", "1a", 0, 0, 0.3481], ["Ti", "1b", "1/3", "2/3", 0.5082], ["V", "1b", "1/3", "2/3", 0.8485], ["In", "1a", 0, 0, 0.682], ["In", "1b", "1/3", "2/3", 0.1742], ["C", "1c", "2/3", "1/3", 0.4279], ["C", "1c", "2/3", "1/3", 0.9207]], "relaxed_in": "r²SCAN", "starting_structure": "a calculated one from the Open Quantum Materials Database"}, "values": {"is_altermagnet": false, "largest_spin_moment_within_a_sphere_μB": 0.58}, "ground_state": {"method": "r²SCAN", "program": "dft", "energy_above_hull_meV_per_atom": 2, "magnetic_order": "antiferromagnetic"}, "notes_on_the_results": {"notes": ["It isn't an altermagnet, since a translation takes one spin's atoms to the other's, which makes the two spins' bands the same at every k-point. None of the orders that were searched is one."]}}